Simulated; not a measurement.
{"formula": "K2LiInAs2", "space_group": "Cmce", "property": "lattice thermal conductivity", "of": {"temperature_K": 600}, "method": {"name": "the phonons' Boltzmann equation with three-phonon, four-phonon and isotope scattering, and wave-like tunnelling between branches, on forces from r²SCAN+rVV10", "program": "The DFT code, phono3py 4.13 and FourPhonon 1.3, with our own scripts for the force constants", "known_error": "In our tests near 300 K, some in PBEsol, crystals that were too anharmonic for this method or had imaginary modes came out at 0.3 to 4 times the measured value."}, "notes": ["An element's sites are numbered in the order in which the structure lists them.", "Wavevectors q are in the reciprocal axes of the conventional cell. After ≡ comes the shortest equivalent one.", "The remaining notes are on the crystal's structure and ground state.", "The gap in r²SCAN+rVV10 is typically 20 to 30% too narrow, by our tests."], "caution": "Some of these results are doubtful; see the notes after them.", "structure": {"cell": {"a": 12.818, "b": 15.461, "c": 6.367}, "sites": [["K", "8e", 0.25, 0.1766, 0.25], ["K", "8f", 0, 0.1741, 0.7263], ["Li", "8d", 0.3805, 0, 0], ["In", "8d", 0.1319, 0, 0], ["As", "8e", 0.25, 0.3987, 0.25], ["As", "8f", 0, 0.0984, 0.2312]], "relaxed_in": "r²SCAN+rVV10", "starting_structure": "a measured one from the Crystallography Open Database"}, "values": {"conductivity_W_per_m_K": null}, "ground_state": {"method": "r²SCAN+rVV10", "program": "dft", "energy_above_hull_meV_per_atom": 0, "magnetic_order": "none"}, "notes_on_the_results": {"notes": ["The conductivity isn't settled, since in displacements as large as thermal motion's at 600 K the cubic forces are 33.9% of the harmonic ones, and we trust force constants of the lattice at rest only up to 30%. Its phonons' widths are on average 4.2% of their frequencies. The fitted force constants give no imaginary phonon.", "The solution itself came to 1.01 W/(m K), as a mean over directions. That and the figures below may be far off, and count as no values. In our tests, crystals that were too anharmonic mostly came out at 0.4 to 0.9 times their measured conductivities, but CuI at 4 times. The force constants were fitted to the forces in 58 randomly displaced supercells, with Born charges found by perturbation theory with r²SCAN.", "By direction, the solution came to 1.23 W/(m K) along a, 0.62 along b and 1.18 along c.", "The heat capacity is 1.55 MJ/(m³ K). In displacements as large as classical thermal motion's, the cubic forces are 34% of the harmonic ones. The strongest bonds set that figure, which says little of a loosely held atom. Over all the modes, most of which carry little heat, the phonons' widths are on average 4.2% of their frequencies, and would be 2.4% without four-phonon scattering. Four-phonon collisions make 11% of the scattering of those that carry the heat.", "Half of the heat is carried by phonons below 37 cm⁻¹, and nine tenths below 75, in a spectrum that reaches 325 and whose widest gap runs from 210 to 258. Half is carried by free paths of over 12 nm, in modes that hold 0.94% of the heat capacity. Half is carried by phonons that are faster than 2.0 km/s, and half by those that live longer than 5.5 ps. These medians follow whichever modes still carry the heat, so more scattering can raise them.", "By frequency, in steps of 20 cm⁻¹ from zero, the shares of the heat are 19, 36, 27, 10, 3 and 2%, with 4% above 120. By branch, counted from the lowest at each wavevector, the first 6 carry 28, 23, 21, 5, 6 and 4%, and the other 66 together 13%.", "These are the 8 modes with the largest shares of the heat on this mesh of 270 wavevectors, each with its number of equivalent wavevectors, its frequency, speed and lifetime, and their joint share: branch 3 at q = (1/5, 1/3, 1/9), ×8, 37 cm⁻¹, 3.3 km/s, 8.3 ps, 3.1%; branch 2 at q = (0, 0, 1/9), ×2, 15 cm⁻¹, 2.6 km/s, 40 ps, 2.7%; branch 2 at q = (1/5, 0, 0), ×2, 14 cm⁻¹, 2.6 km/s, 45 ps, 2.6%; branch 1 at q = (1/5, 1/3, 0), ×4, 19 cm⁻¹, 2.3 km/s, 21 ps, 2.2%; branch 1 at q = (1/5, 0, 1/9), ×4, 15 cm⁻¹, 2.1 km/s, 28 ps, 2.2%; branch 1 at q = (0, 1/3, 1/9), ×4, 20 cm⁻¹, 2.3 km/s, 20 ps, 2.1%; branch 1 at q = (1/5, 0, 0), ×2, 10 cm⁻¹, 1.9 km/s, 60 ps, 2.0%; branch 1 at q = (0, 0, 1/9), ×2, 11 cm⁻¹, 2.0 km/s, 47 ps, 2.0%. The modes nearest Γ also stand for the longer waves that the mesh misses, so their shares, and those of the lowest frequencies, depend on the mesh.", "It would be 12% higher without four-phonon scattering, the same with one isotope of each element, and the same by relaxation times. Tunnelling between modes gives 17% of it, or 0.17 W/(m K), which is left out of the shares of the heat above. Our own correction for the longest sound waves, which phono3py's mesh samples poorly, gives 12% of the conductivity. In grains of 100 nm, whose walls scatter every phonon, it is 0.84 W/(m K), or 83% as much. That includes 0.17 W/(m K) of tunnelling, which was calculated again with the walls' scattering added to the modes' widths. Of the heat in those grains, tunnelling aside, half is carried below 42 cm⁻¹ and nine tenths below 87, and the lowest three branches carry 66%. With tunnelling, the conductivity within such a grain is 1.04 W/(m K) along a, 0.50 along b and 0.98 along c. Tunnelling isn't calculated again for the mean values without four-phonon scattering and with one isotope of each element, but is held at 0.17 W/(m K).", "By the fitted force constants, the lowest optical mode at Γ is 60 cm⁻¹, with 43% of its kinetic energy on As (32% on As2 and 11% on As1), 42% on In and 15% on K (12% on K1); and the lowest mode of the waves that double the cell, at the zone-boundary point q = (1, 0, 0) ≡ (0, 1, 0), is 28 cm⁻¹, moving the atoms mostly along a, with 45% of its kinetic energy on As (23% on As2 and 22% on As1), 40% on In and 13% on K. Under 40 cm⁻¹ the fit can be off by tens of cm⁻¹, and can hide a weak instability. A mode can be low because its atoms are heavy, so these shares needn't show which atom is held most loosely.", "At 600 K its phonons are strongly damped. Heat then also shifts their frequencies, which is left out, and can change the value by a third or more.", "A separate calculation of its harmonic spectrum, by frozen waves, found no imaginary mode at its own wavevectors."]}, "run_times": {"this_property": ["Drawing of randomly displaced supercells: 2 s on 4 vCPUs (Intel Xeon).", "r²SCAN+rVV10 single point, 62 runs: from 10 s (72 atoms, 4 k-points) to 60 s (72 atoms, 12 k-points) on 16 vCPUs, summing to 24 min.", "r²SCAN DFPT permittivity and Born charges with their ground state (24 atoms, 45 k-points, further k-points of its own for the field's response): 64 s on 16 vCPUs (AMD EPYC).", "phono3py and FourPhonon, phonon Boltzmann transport with three-phonon scattering and randomly sampled four-phonon processes, after a fit of force constants to given forces (24 atoms, 270 three-phonon q-points): 4.5 min on 16 vCPUs (AMD EPYC).", "Together these used 7.9 vCPU-hours."]}}